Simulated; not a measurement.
{"formula": "Sn3GeTe4", "space_group": "R3m", "property": "core-level binding energy in X-ray photoemission", "of": {"line": "Ge 3d5/2"}, "method": {"name": "HSE06 without the valence electrons' spin–orbit coupling, with a core electron taken out of one atom in a supercell of 32 atoms, and the valence electrons relaxed (ΔSCF)", "program": "dft", "known_error": "In our tests without moments, this calculation in HSE06 put 15 measured lines of elements past Ti too low by 0.4 to 2.8 eV, so only differences between one element's crystals should be set against measurements."}, "notes": ["The hole leaves the supercell charged. The DFT code adds 0.05 eV for its periodic images, with the electrons' permittivity of 37.4 to 40.4 that it gives in r²SCAN.", "Counted from the valence band's top, an energy tells as much of that top as of the atom's charge, and a spectrum that is counted from the Fermi level would lie higher.", "If the valence band's top is mainly of the p states of Te, spin–orbit coupling would raise it, and the energy with it, by tenths of an eV.", "The energies are the calculation's own, with no measured line to set their scale. In the supercell, the DFT code's search for a lower state of the electrons was off. Satellites, vibrations and surfaces are left out.", "The remaining notes are on the crystal's structure and ground state.", "The ground state's two gaps alone don't show whether spin–orbit coupling has inverted the bands.", "With spin–orbit coupling a gap in r²SCAN+rVV10 is usually too narrow, unless the bands are inverted, so it needn't be nearer the real one than the gap without."], "caution": "The crystal's structure or ground state is in some doubt; see the notes after the results.", "structure": {"cell": {"a": 8.819, "c": 11.111}, "sites": [["Sn", "9b", 0.1669, 0.8331, 0], ["Ge", "3a", 0, 0, 0.6442], ["Te", "3a", 0, 0, 0.1822], ["Te", "9b", 0.1613, 0.8387, 0.518]], "relaxed_in": "r²SCAN+rVV10", "starting_structure": "an ordered model of a disordered alloy, made by putting other elements into a structure from the Materials Project or the Crystallography Open Database and relaxing it with the learned potential PET-OMat"}, "values": {"binding_energy_from_the_valence_band_top_eV": 29.62, "counted_from": "the valence band's top"}, "ground_state": {"method": "r²SCAN+rVV10", "program": "dft", "energy_above_hull_meV_per_atom": 19, "magnetic_order": "none"}, "notes_on_the_results": {"notes": ["The same calculation in plain r²SCAN gives 30.38 eV. Part of that difference is the core's own, and alike in all of the element's crystals.", "The remaining notes are on the crystal's structure and ground state.", "In r²SCAN+rVV10, a gap as narrow as this crystal's is often half the real one, or less."]}, "run_times": {"this_property": ["HSE06 single point (8 atoms, 32 k-points): 25 s on 16 vCPUs (AMD EPYC).", "r²SCAN DFPT permittivity and Born charges with their ground state (8 atoms, 128 k-points, 2,662-point k-mesh for the density and further k-points of its own for the field's response): 4.1 min on 16 vCPUs (AMD EPYC).", "pydefect, image-charge correction: 1 s on 4 vCPUs (AMD EPYC).", "HSE06 ΔSCF core-level binding energy from a ground state and a spin-polarised core-hole run (32 atoms, 2×2×2 k-mesh): 9.2 min on 32 vCPUs (AMD EPYC).", "r²SCAN+rVV10 single point (8 atoms, 32 k-points): 8 s on 4 vCPUs (AMD EPYC).", "r²SCAN single point (8 atoms, 32 k-points): 8 s on 4 vCPUs (AMD EPYC).", "r²SCAN ΔSCF core-level binding energy from a ground state and a spin-polarised core-hole run (32 atoms, 2×2×2 k-mesh): 52 s on 16 vCPUs (AMD EPYC).", "Together these used 6.4 vCPU-hours."]}}